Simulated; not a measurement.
{"formula": "RbTi2Cl7", "space_group": "P2_1/m", "property": "a calculation that gave no result", "of": {"calculation": "magnetocrystalline anisotropy", "settings": {"functional": "r2SCAN", "self-consistent": false}}, "method": {"name": "magnetocrystalline anisotropy, for the crystal as relaxed in r²SCAN+U+rVV10 (U = 1.4 eV on Ti)", "program": "dft"}, "notes": ["The remaining notes are on the crystal's structure and ground state.", "In our tests on five chlorides and bromides, the gap in r²SCAN with a U was up to 1.5 eV too narrow.", "r²SCAN+U+rVV10 can choose the wrong magnetic order, or give one to a crystal that really has none.", "A U can give moments to a compound with one d electron that really has none, as it does the metal SrVO₃, and VO₂, whose ions really pair."], "structure": {"cell": {"a": 6.205, "b": 11.609, "c": 7.067, "beta": 90.71}, "sites": [["Rb", "2e", 0.0594, 0.25, 0.3655], ["Ti", "4f", 0.4032, 0.1094, 0.8525], ["Cl", "2e", 0.1005, 0.25, 0.8661], ["Cl", "2e", 0.5569, 0.25, 0.6259], ["Cl", "2e", 0.5566, 0.25, 0.0897], ["Cl", "4f", 0.2428, 0.4991, 0.6242], ["Cl", "4f", 0.2632, 0.4992, 0.1197]], "relaxed_in": "r²SCAN+U+rVV10 (U = 1.4 eV on Ti)", "starting_structure": "a guess, made by putting other elements into another crystal's structure, and relaxing or resizing it with learned potentials"}, "ground_state": {"method": "r²SCAN+U+rVV10", "program": "dft", "energy_above_hull_meV_per_atom": 0, "magnetic_order": "antiferromagnetic"}, "notes_on_the_results": {"notes": ["The anisotropy is not settled, since second variation couldn't be solved, and self-consistent runs alone aren't made for an order of so low a symmetry. The finest k-mesh has 32 points, with a smearing of 0.05 eV."]}, "run_times": {"this_calculation": ["r²SCAN single point with force-theorem magnetic anisotropy, stopped by an error (20 atoms, 16 k-points, spin-polarised): 2.3 min on 16 vCPUs (Intel Xeon).", "r²SCAN single point (20 atoms, 16 k-points, spin-polarised): 2.8 min on 4 vCPUs (Intel Xeon).", "r²SCAN single point (20 atoms, 32 k-points, spin-polarised): 70 s on 16 vCPUs (Intel Xeon).", "pymatgen, Ewald sums of magnetic dipoles: 1 s on 4 vCPUs (AMD EPYC).", "Together these used 67 vCPU-minutes."]}}